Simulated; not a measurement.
{"formula": "Na2CeScSe4", "space_group": "P2/m", "property": "magnetic ground state among collinear orders", "method": {"name": "r²SCAN+rVV10", "program": "dft", "known_error": "On compounds of Ce, Yb and the actinides in our tests, it told rightly whether a magnet has a net moment or is an antiferromagnet in 29 of 41, and gave moments to 30 of 43 that have no magnetic order. Its competing phases and elements may have used any of our builds. Put on one zero, their energies agreed within 0.13 meV per atom in nine of ten, but about one magnetic run in fifty ended in another state."}, "notes": ["The moments are spins alone, and a site's is that within a sphere whose radius is about 0.4 of its atom's shortest bond.", "r²SCAN leaves the 4f electron of trivalent Ce at the Fermi level, which can make an insulator a metal. A partly filled 4f shell has several states in r²SCAN, and a calculation can end in one that is up to 0.1 eV per atom above the lowest.", "Beside the open 4f shell of trivalent Ce, Eu or Yb, the gap in r²SCAN+rVV10 usually opens at the 4f levels, and was 4 to 8 times too narrow in our tests on five oxides.", "The moment on Ce is the spin alone, without the orbital moment, which opposes the spin and is usually larger."], "caution": "Some of these results are doubtful; see the notes after them.", "values": {"magnetic_order": "ferromagnetic", "kind_of_order_is_decided_in_this_method": false, "net_moment_μB_per_formula_unit": 1.0, "magnetisation_T": 0.058, "site_moments_μB": {"Ce": 1.0}, "list_of_orders": [{"order": "spins opposed in all of the Ce–Ce pairs at 4.11 Å, none at 7.13 Å and all at 7.25 Å", "energy_meV_per_magnetic_atom": -0.2}, {"order": "spins opposed in all of the Ce–Ce pairs at 4.11 Å, none at 7.13 Å and none at 7.25 Å", "energy_meV_per_magnetic_atom": -0.2}, {"order": "spins opposed in none of the Ce–Ce pairs at 4.11 Å, none at 7.13 Å and all at 7.25 Å", "energy_meV_per_magnetic_atom": -0.1}, {"order": "parallel spins", "energy_meV_per_magnetic_atom": 0}]}, "structure": {"cell": {"a": 7.131, "b": 4.107, "c": 7.246, "beta": 109.02}, "sites": [["Na", "1a", 0, 0, 0], ["Na", "1e", 0.5, 0.5, 0], ["Ce", "1f", 0, 0.5, 0.5], ["Sc", "1g", 0.5, 0, 0.5], ["Se", "2m", 0.2654, 0, 0.7349], ["Se", "2n", 0.2759, 0.5, 0.2748]], "relaxed_in": "r²SCAN+rVV10", "starting_structure": "a calculated one from the Alexandria database"}, "ground_state": {"method": "r²SCAN+rVV10", "program": "dft", "energy_above_hull_meV_per_atom": 31}, "notes_on_the_results": {"notes": ["By their coarse meshes of k-points, the list's energies can be several meV off.", "The lowest orders that were compared lie within 1 meV per magnetic atom of each other, so in this method the crystal would order only below about 10 K, if at all, unless other pairs of spins couple more strongly.", "The magnetic order is undecided, since the lowest states are too close to rank with confidence. One of them has opposed spins and no net moment, and the values are for another.", "No state is clearly lower than this one, of those found from nine collinear starts. The list's distances and energies, per Ce, are from rougher runs with fewer k-points, on the structure relaxed from parallel spins. With the full k-points, and relaxed only where that promised a gain, the best other state lies 0.1 meV per Ce lower. That is so slight that parallel spins are shown by convention. The gap depends on the order: in r²SCAN+rVV10 and on the same k-points, another state, with opposed spins and no net moment, has a gap that is 0.07 eV wider. The list leaves out further states, from 0.0 up."]}}